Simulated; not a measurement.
{"formula": "Co2Al5", "space_group": "P6_3/mmc", "property": "relaxed structure and ground state", "method": {"name": "BEEF-vdW", "program": "VASP 6.6.1", "in_general": "The crystal is relaxed with density functional theory in VASP, a plane-wave PAW code, using BEEF-vdW, a nonlocal van der Waals functional that was trained on molecules, solids and surfaces, with spin. DFT starts from a learned potential's guess (PET-MAD or PET-OMat) where that lies near the starting structure, and from the starting structure too where the guess goes far. A few collinear magnetic orders are tried wherever a moment survives, and the relaxation keeps the starting symmetry unless such an order lowers it. All this is at 0 K, for perfectly ordered crystals, without zero-point energy, spin–orbit coupling or a Hubbard U. VASP gives the energies, forces and stresses, and our own optimiser moves the atoms and the cell, with the stress corrected for the finite cutoff."}, "values": {"volume_Å3_per_atom": 13.84, "density_g_per_cm3": 4.33, "formation_energy_eV_per_atom": -0.435, "band_gap_eV": 0.0, "magnetic_order": "none"}, "structure": {"cell": {"a": 7.675, "c": 7.599}, "sites": [["Co", "2c", "1/3", "2/3", 0.25], ["Co", "6h", 0.873, 0.746, 0.25], ["Al", "2a", 0, 0, 0], ["Al", "6h", 0.5323, 0.0646, 0.25], ["Al", "12k", 0.1946, 0.3892, 0.0592]], "relaxed_in": "BEEF-vdW", "starting_structure": "a measured one from the Crystallography Open Database", "before_relaxation": {"space_group": "P6_3/mmc", "cell": {"a": 7.656, "c": 7.539}, "sites": [["Co", "2c", "1/3", "2/3", 0.25], ["Co", "6h", 0.872, 0.744, 0.25], ["Al", "2a", 0, 0, 0], ["Al", "6h", 0.533, 0.066, 0.25], ["Al", "12k", 0.196, 0.392, 0.061]]}}, "measured": ["Measured at an unlisted temperature: a = 7.656 Å and c = 7.539 Å (Bradley and Cheng, Zeitschrift für Kristallographie, 1938; COD 1010445). Cells that old were often given in kX units, and so may be 0.2% too short. The relaxed volume is 1.3% larger. In the measured cell, the relaxed fractional coordinates put every atom within 0.03 Å of its measured place."], "notes_on_the_results": {"notes": ["Relaxed Co₂Al₅: space group P6_3/mmc, 28 atoms in the primitive cell, 13.84 Å³ per atom, 4.33 g/cm³", "Neighbours: Co1 has 9 Al (6 at 2.35 and 3 at 2.64 Å). Co2 has 10 Al at 2.41 to 2.70 Å and 2 Co at 2.92 Å [icosahedron]. Al1 has 6 Co at 2.54 Å and 6 Al at 2.63 Å [icosahedron]. Al2 has 3 Co (2 at 2.41 and 1 at 2.64 Å) and 10 Al (4 at 2.76, 4 at 2.97 and 2 at 3.09 Å). Al3 has 4 Co (1 at 2.35, 1 at 2.52 and 2 at 2.70 Å) and 8 Al at 2.63 to 2.97 Å.", "Formation energy: −0.435 eV per atom, from ferromagnetic hcp Co (space group P6_3/mmc) and fcc Al (space group Fm-3m).", "Magnetism: no moments. No lower state came from starting with parallel or opposed spins.", "Band gap (BEEF-vdW): none, so it is a metal. The density of states at the Fermi level, averaged over about 0.1 eV, is 0.13 per eV per atom."]}, "run_times": {"this_calculation": ["The learned potential PET-OMat, first guess at the structure, which DFT may not use (28 atoms): 12 s on 4 vCPUs (AMD EPYC).", "VASP, BEEF-vdW single point, 9 runs: from 1.9 min (28 atoms, 80 k-points, light settings) to 13 min (56 atoms, 48 k-points, spin-polarised, light settings) on 32 vCPUs, summing to 43 min.", "The learned potential PET-OMat, finite-difference Hessian to precondition DFT's relaxation, 2 runs (28 atoms): 9 to 10 s each on 4 vCPUs (Intel Xeon).", "VASP, BEEF-vdW relaxation, 2 runs (28 atoms, 5 steps): 7.9 min (4×4×4 k-mesh) and 18 min (162 k-points) on 32 vCPUs.", "VASP, BEEF-vdW single point with band energies (28 atoms, 150 k-points, bands at 56 k-points): 9.1 min on 32 vCPUs (AMD EPYC).", "Together these used 42 vCPU-hours."]}}